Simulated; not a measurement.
{"formula": "La2Mn2Ge2N", "space_group": "C2/m", "property": "orbital make-up of the electronic states", "method": {"name": "r²SCAN, with Löwdin's projections of the states", "program": "our DFT code", "known_error": "In our tests on 61 crystals, our DFT code and VASP agreed within 0.05 eV on a centre and 1 point on a share nine times in ten, but another choice of orbitals often changes a share by 10 to 60% of itself, and typically moves a centre by 0.1 eV, or by 0.3 for an early metal's d and 0.7 for a metal's p."}, "notes": ["Our DFT code projects the states on free atoms' orbitals, made orthogonal by Löwdin's method, and our own script averages over energy, so counts and shares are approximate.", "A shell's centre is the mean energy of the middle 80% of its filled states, over all its element's atoms, and its marks are the means around their 10% and 90% points. Its count includes its share of the bonds, so a formally empty shell has one too.", "What a shell has below the lowest energy that is counted, as in the 2s bands of N, O and F, is left out, so its count can be short.", "Energies are from the Fermi level, and states are counted down to −12 eV, or −17 for Ge 4s. A shell may have gaps between its marks, so its centre is a mean and needn't be a level. Weight in a distant band can pull a mark far out, and the centre too.", "Densities of states are of both spins, and are converged to about 5%, except beside narrow peaks and in dips. Those at the Fermi level are averaged over about 0.1 eV, so beside a steep edge they take in its tail.", "The rest of the states lies in shells that aren't named, such as most elements' outer s, or in no orbital, as between the atoms. Most metals' empty p shells aren't projected on, so their neighbours' counts and shares take in part of that weight.", "The d shell of La is wide enough to take in part of the neighbours' states, so its weight in the filled states and at the Fermi level can be too high.", "The f shell of La is empty in the free atom, so its count is mixed in from other states, and its weight in the filled states and at the Fermi level depends much on the projection.", "The remaining notes are on the crystal's structure and ground state.", "r²SCAN can give a metal moments that are too large, or that the real one lacks, and can choose the wrong order."], "structure": {"cell": {"a": 11.377, "b": 4.113, "c": 7.316, "beta": 126.77}, "sites": [["La", "4i", 0.4433, 0, 0.7169], ["Mn", "4i", 0.1946, 0, 0.0777], ["Ge", "4i", 0.1563, 0, 0.693], ["N", "2a", 0, 0, 0]], "relaxed_in": "r²SCAN", "starting_structure": "a calculated one from the Alexandria database"}, "values": {"filled_shells": {"La 5d": {"electrons_per_atom": 2.0, "centre_eV": -2.67, "lower_mark_eV": -7.0, "upper_mark_eV": -0.7}, "La 4f": {"electrons_per_atom": 0.2, "centre_eV": -1.88, "lower_mark_eV": -5.0, "upper_mark_eV": -0.4}, "Mn 3d": {"electrons_per_atom": 5.5, "centre_eV": -3.01, "lower_mark_eV": -4.7, "upper_mark_eV": -1.0}, "Ge 4s": {"electrons_per_atom": 1.4, "centre_eV": -8.66, "lower_mark_eV": -9.5, "upper_mark_eV": -5.4}, "Ge 4p": {"electrons_per_atom": 3.1, "centre_eV": -2.43, "lower_mark_eV": -4.4, "upper_mark_eV": -0.8}, "N 2p": {"electrons_per_atom": 4.1, "centre_eV": -3.96, "lower_mark_eV": -5.4, "upper_mark_eV": -1.8}}, "states_at_the_fermi_level_per_eV_per_atom": 0.23, "mean_states_per_eV_per_atom_in_ranges_from_the_fermi_level": {"−1.5 to 0 eV": 0.54, "−0.3 to 0 eV": 0.28, "0 to 0.3 eV": 0.43, "0 to 1.5 eV": 0.6}, "shares_at_the_fermi_level_percent": {"La 5d": 36, "Mn 3d": 33, "Ge 4p": 17, "La 4f": 5, "N 2p": 3, "Ge 4s": 1, "the rest": 5}, "states_at_the_fermi_level_per_eV_per_atom_of_its_element": {"La 5d": 0.3, "La 4f": 0.037, "Mn 3d": 0.27, "Ge 4s": 0.01, "Ge 4p": 0.14, "N 2p": 0.047}}, "ground_state": {"method": "r²SCAN", "program": "our DFT code", "energy_above_hull_meV_per_atom": 0, "magnetic_order": "antiferromagnetic"}, "notes_on_the_results": {"notes": ["Within 1.5 eV of the Fermi level the density of states, per eV and atom and averaged over about 0.1 eV, is highest (0.97) at −1.40 eV. Within 1.5 eV of the Fermi level it is lowest (0.20) at −0.05 eV."]}, "run_times": {"this_property": ["Our DFT code, r²SCAN single point with density of states (14 atoms, 243 k-points, 1,734-point k-mesh for the density of states, spin-polarised): 1.8 min on 16 vCPUs (AMD EPYC)."]}}